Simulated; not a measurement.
{"formula": "TaCoSn", "space_group": "F-43m", "property": "point defect", "of": {"defect": "Sb on Sn's site"}, "method": {"name": "HSE06 supercell at one k-point, with the atoms held where r²SCAN left them after a search in PBEsol, and corrected for its size", "program": "VASP 6.6.1, with our DFT code for the band gap and the permittivities, and pydefect 0.10.1 for the correction"}, "notes": ["Charges from +1 to −1 were calculated, in a supercell of 48 atoms whose images lie 10.3 Å apart. There, at one mean-value k-point, away from Γ, VASP relaxed ten defect structures with PBEsol, and then, with r²SCAN, the best at each charge that the defect held. A relaxation stops, often at its first step in the second functional, once it is predicted to gain under 4 meV more in the first or 8 meV in the second, and that gain is counted. One that runs out of steps may have up to 50 meV left. The size correction (after Kumagai and Oba) uses a static permittivity of 29.", "Only the nearest neighbours are listed, so longer bonds may be left out.", "HSE06 may make the gap of a non-magnetic compound of Co far too wide, as it does pyrite's by over 1 eV, so levels may lie nearer one edge or both than is given.", "The remaining notes are on the crystal's structure and ground state.", "In an intermetallic compound, boride, carbide or silicide of a transition metal, the gap in r²SCAN can be too wide as well as too narrow."], "caution": "Some of these results are doubtful; see the notes after them.", "structure": {"cell": {"a": 5.919}, "sites": [["Ta", "4a", 0, 0, 0], ["Co", "4c", 0.25, 0.25, 0.25], ["Sn", "4b", 0.5, 0.5, 0.5]], "relaxed_in": "r²SCAN", "starting_structure": "a calculated one from the Materials Cloud three-dimensional crystals database, as copied in the data set Massive Atomic Diversity"}, "values": {"host_band_gap_eV": 1.52, "stable_charges": null, "transition_levels": [{"charges": "+1/0", "above_valence_band_eV": null, "below_conduction_band_eV": null}]}, "ground_state": {"method": "r²SCAN", "program": "our DFT code", "energy_above_hull_meV_per_atom": 0, "magnetic_order": "none"}, "notes_on_the_results": {"notes": ["VASP then ran HSE06 on two of the defect's structures and on the perfect cell, with the atoms held. Those are the states that were stable in r²SCAN or might become so, and the hybrid hasn't tested any other charge. The valence-band top is the perfect cell's highest level, moved by r²SCAN's step from its k-point to the true top, and the gap of 1.5 eV is HSE06's by our DFT code. These values leave out spin–orbit coupling, which narrows the ground state's gap by 0.02 eV.", "In a hybrid, at least one of this crystal's defects came out stable throughout the gap with its spin spread over many atoms. So the host's own atoms probably take moments in any cell that has spin, which then lies far too low beside those that were run without it. No charge or level here is settled.", "As the Fermi level rises through the gap, the defect's charge seems to go from +1 to 0. (+1/0) came out shallow: no deeper state of its electron was found, and a hydrogen-like model with a calculated band mass of 1.2 free-electron masses binds it by roughly 0.019 eV. No negative state was found to be stable in the gap.", "Counting from the valence-band top, the study from r²SCAN's energies, in the same gap, has (+1/0) shallow, about 0.019 eV from the conduction-band bottom by a hydrogen-like model.", "At a charge of +1, it has 4 Co at 2.53 Å and 6 Ta at 2.98 Å, where Sn had 4 Co at 2.56 Å and 6 Ta at 2.96 Å.", "In HSE06 some of the charge is in a band at a charge of 0, so that state is left out.", "This method can miss carriers that trap themselves on low-spin Co in its oxides, so it may miss one on Co here, and a shallow level may in truth be deep. At a charge of −1 the extra electrons spread widely from each of the search's usual starting structures that settled in PBEsol, whose conduction band lies too low. So four distorted starting structures were relaxed again at a k-point where that band lies 0.24 eV higher. None gave a settled structure with those electrons localised in the gap. A DX centre isn't ruled out.", "These further numbers aren't settled. A state at a charge of 0 isn't counted, since some of the charge is in a band. If it is counted, then by HSE06's own states, at +1 and 0, (+1/0) lies 0.11 eV below the conduction-band bottom. The energy of so spread an electron depends on the cell. At its one k-point, the perfect crystal's lowest empty level lies 0.22 eV above the conduction-band bottom, and the electron gains up to 0.16 eV by exchange with itself."], "on_the_method": {"known_error": "Twenty donors' levels were 0.13 eV from measured ones on average, but the eight deeper than 0.1 eV were 0.3 off and the worst 1.2."}}, "run_times": {"this_property": ["Our DFT code, r²SCAN single point (3 atoms, 6×6×6 k-mesh): 5 s on 4 vCPUs (Intel Xeon).", "Our DFT code, HSE06 single point with band energies (3 atoms, 7×7×7 k-mesh, bands at 4 k-points): 23 s on 16 vCPUs (Intel Xeon).", "Our DFT code, r²SCAN single point with band energies (3 atoms, 7×7×7 k-mesh, bands at 4 k-points): 5 s on 4 vCPUs (Intel Xeon).", "Our DFT code, r²SCAN DFPT Γ-point phonons, permittivity and Born charges with their ground state (3 atoms, 7×7×7 k-mesh, further k-points of its own for the field's response): 10 s on 4 vCPUs (Intel Xeon).", "pydefect, finite-size charge corrections, 10 runs: 2 to 3 s each on 4 vCPUs, summing to 21 s.", "Its runs, timed or not, include those on the perfect crystal, and the semilocal search for the defect's structures."]}}